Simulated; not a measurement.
{"material": "amorphous Bi₆₄Ba₃₆ oxide", "nominal_atomic_percent": {"Ba": 15.52, "Bi": 27.59, "O": 56.9}, "how_its_cells_were_made": "The learned potential PET-MAD-S 1.6 cooled 6 melts of about 101 atoms (starting temperature 4100 to 4300 K) at 90 to 96 K/ps, with its pressure corrected to DFT's, to 45% of their starting temperature, and then to 300 K in a few ps. VASP, in r²SCAN+rVV10 without spin, then relaxed each glass's atoms and volume at 0 K. Springs kept the hot anions from pairing. So fast a quench leaves more disorder than a real glass has, and the composition may really crystallise or unmix.", "cell": "Number 2 of 4. One cell's values scatter about the glass's.", "atoms_in_the_cell": {"Ba": 16, "Bi": 28, "O": 58}, "structure": {"method": "A learned potential's quench, last relaxed in r²SCAN+rVV10 by our DFT code.", "cubic_cell_side_angstrom": 12.917, "positions_angstrom": {"Ba": [[5.95, 9.27, 4.96], [12.66, 8.8, 1.51], [8.43, 12.38, 5.73], [0.34, 5.77, 5.5], [9.78, 6.64, 4.0], [3.69, 7.09, 7.03], [11.58, 12.5, 12.59], [9.14, 8.49, 7.19], [5.44, 4.16, 10.99], [2.55, 11.25, 6.99], [3.98, 12.86, 4.12], [6.96, 7.48, 10.19], [3.1, 3.35, 8.08], [4.64, 2.16, 1.18], [10.29, 2.02, 2.7], [8.28, 2.31, 9.3]], "Bi": [[12.51, 9.39, 5.89], [11.93, 12.18, 4.09], [6.58, 7.5, 1.17], [8.01, 0.71, 0.09], [1.53, 2.73, 11.73], [8.37, 11.7, 10.13], [5.5, 10.19, 8.51], [10.58, 3.67, 11.96], [12.45, 5.07, 2.09], [1.28, 1.7, 2.59], [7.01, 2.72, 4.64], [2.25, 12.07, 12.83], [2.66, 8.53, 3.81], [2.6, 5.55, 0.79], [6.85, 5.22, 7.18], [11.3, 12.23, 8.35], [5.37, 0.58, 7.41], [3.63, 4.57, 4.0], [10.45, 3.21, 6.09], [7.62, 4.26, 1.13], [9.71, 6.93, 12.86], [0.81, 1.47, 6.18], [2.59, 6.69, 10.25], [12.52, 4.3, 9.17], [11.27, 8.98, 10.5], [5.93, 10.78, 0.75], [8.79, 10.52, 2.65], [4.93, 0.47, 10.65]], "O": [[0.58, 6.19, 0.57], [6.24, 0.86, 4.91], [6.79, 0.02, 9.56], [7.28, 11.64, 12.27], [7.4, 5.02, 9.16], [3.49, 2.13, 11.6], [11.34, 7.73, 5.94], [6.23, 8.89, 12.56], [6.32, 1.53, 12.14], [0.74, 10.82, 0.38], [8.72, 7.72, 1.62], [10.95, 4.31, 4.42], [9.43, 8.39, 9.83], [12.22, 6.77, 3.17], [3.17, 2.49, 3.53], [7.22, 11.91, 2.1], [2.85, 4.67, 5.88], [9.23, 12.78, 8.28], [4.21, 7.33, 4.41], [2.28, 3.52, 0.93], [6.48, 8.48, 7.54], [7.42, 2.38, 2.07], [0.97, 0.6, 12.09], [9.21, 0.38, 11.19], [8.93, 2.0, 4.87], [8.43, 9.93, 4.61], [12.21, 9.94, 3.84], [3.5, 10.28, 4.54], [5.63, 4.41, 0.62], [1.93, 5.4, 3.1], [4.2, 12.26, 8.78], [1.77, 5.78, 8.59], [10.82, 9.03, 12.55], [8.47, 3.34, 12.25], [11.02, 2.07, 0.18], [1.32, 0.47, 4.37], [10.43, 5.37, 1.35], [4.5, 6.27, 9.59], [6.56, 9.38, 2.29], [1.05, 2.84, 9.47], [5.1, 2.1, 9.3], [8.52, 5.99, 6.26], [7.17, 3.16, 6.81], [0.34, 12.56, 6.96], [1.56, 8.16, 5.56], [10.81, 3.03, 9.9], [7.65, 6.37, 12.43], [2.62, 0.3, 1.71], [10.8, 10.65, 7.08], [3.45, 0.91, 6.54], [2.67, 5.0, 11.5], [3.66, 9.34, 8.18], [12.33, 0.2, 2.28], [9.86, 12.28, 3.43], [11.06, 11.04, 10.24], [5.75, 11.3, 6.7], [12.41, 3.87, 7.17], [11.7, 1.62, 5.34]]}}, "density": {"method": "The volume that VASP's r²SCAN+rVV10 gave after the learned potential's quench.", "known_error": "It was 4% from the measured density (root mean square) in 45 oxide glasses and dense films.", "g_per_cm3": 6.92}, "thermal_conductivity": {"method": "Calculated by the harmonic theory of Allen and Feldman, in r²SCAN+rVV10 without spin, by our plane-wave PAW DFT code. That relaxed the cell's atoms again at its volume, to 0.003 eV/Å, and found its force constants by perturbation theory, at 500 eV and Γ. They were interpolated to 4×4×4 wavevectors, with the long-ranged forces of the Born charges. A mode's diffusivity sums its couplings to the others by the heat flux, and we gave that sum's delta function a Gaussian's standard deviation of 0.6 meV, which is four spacings of the lower half of the modes. The modes have Bose–Einstein statistics, and the structure is frozen at every temperature. Anharmonicity, the long free paths of sound waves, any electrons' heat and a film's interfaces are left out.", "known_error": "It usually reads low, and it failed its check on films. For about 55 bulk oxide glasses at room temperature, it gave a median 0.8 of the measured value, and 0.65 to 1.1 for eight in ten. About a quarter of those were measured as diffusivities, which we multiplied by our own heat capacities. For 19 oxide and nitride films the median was 0.8 too, but that range was 0.5 to 1.6, and it predicted the changes between one laboratory's films no better than assuming none. In–Zn and In–Ga–Zn oxides read 0.45 to 0.75, and no oxide of Hf or Zr could be checked. Other temperatures are nearly unchecked, and the cold values can be much lower still, as Si₃N₄'s was at 100 K.", "at_300_k_w_per_m_k": 0.394, "along_x_y_and_z_at_300_k_w_per_m_k": [0.382, 0.371, 0.427], "by_temperature_w_per_m_k": {"100 K": 0.251, "150 K": 0.31, "200 K": 0.349, "250 K": 0.376, "300 K": 0.394, "400 K": 0.415, "500 K": 0.426, "600 K": 0.432}}, "dielectric_response": {"method": "Perturbation theory in r²SCAN+rVV10 by our DFT code, on a shifted 2×2×2 mesh, with the ions' part from the harmonic modes at Γ. One soft mode can dominate that part in a cell.", "known_error": "These weren't themselves checked against measurements. In 356 oxide cells both constants were a median 2% above those of a method in VASP, whose static constant erred by about 25% against measured oxides. That one was 1.6 to 1.8 times too high for five of nine films with much La or Zr, and only 0.4 to 0.6 of the four highest measured constants, those of Nb₂O₅, SrTa₂O₆, LaLuO₃ and a bismuth borate.", "electronic_dielectric_constant": 4.24, "static_dielectric_constant": 18.4, "mean_born_charges_e": {"Ba": 2.78, "Bi": 3.21, "O": -2.32}}, "notes_on_the_results": {"remarks": ["2 melts gave no relaxation. The relaxation stalled."]}, "run_times": ["r²SCAN+rVV10 relaxation, perturbation theory with a field and Allen–Feldman sums in our DFT code (102 atoms): 2,555 s on 16 vCPUs (AMD EPYC)."]}